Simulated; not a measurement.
{"formula": "PtB", "space_group": "P-3m1", "property": "phonon-limited electrical resistivity", "method": {"name": "Harmonic phonons and their coupling to the electrons by linear response in r²SCAN, without spin–orbit coupling, and then the Boltzmann equation, whose result our own script scales to the converged plasma energy", "program": "dft", "known_error": "In our tests it gave 0.35 to 1.6 times the measured resistivities of 37 compounds, and typically 0.85 times."}, "notes": ["The mesh of phonons stands for a supercell 12 Å wide. The electrons' smearing of 0.4 eV, with which the phonons were calculated, can hide a weak charge-density wave. For the sums over the Fermi surface, the phonons and their coupling were interpolated onto a much denser mesh.", "The resistivity that is given without an axis is the inverse of the conductivity's mean over directions, the mean free path is a mean too, and the plasma energy a root mean square.", "The wire is a square one along the best of three directions at right angles, whose walls scatter every electron diffusely. Wires in other directions may differ: in our two tests on cubic metals, they gave up to 7% more in NiAl, and about twice as much in ReO₃.", "Spin–orbit coupling is left out, which may matter with Pt.", "In our tests on 20 superconductors, λ in r²SCAN was typically 1.5 times the value inferred from experiment."], "values": {"resistivity_300K_microohm_cm": 12, "resistivity_by_axis_300K_microohm_cm": {"a": 9.1, "c": 27}, "resistivity_rise_300K_percent_per_K": 0.38, "resistivity_77K_microohm_cm": 2.3, "resistivity_of_8nm_wire_along_best_of_three_axes_300K_microohm_cm": 31, "current_weighted_mean_free_path_300K_nm": 33, "drude_lifetime_300K_fs": 38, "electronic_thermal_conductivity_by_wiedemann_franz_300K_W_per_m_K": 63, "plasma_energy_eV": 3.3, "plasma_energy_by_axis_eV": {"a": 3.8, "c": 2.0}, "root_mean_square_fermi_speed_1e6_m_per_s": 0.74, "states_of_both_spins_at_fermi_level_per_eV_per_atom": 0.09, "electron_phonon_coupling_lambda": 0.11, "transport_electron_phonon_coupling": 0.12, "phonon_energy_below_which_half_of_the_transport_coupling_lies_meV": 10, "phonon_energy_below_which_half_of_the_resistivity_at_77K_lies_meV": 8.9}, "structure": {"cell": {"a": 3.089, "c": 5.619}, "sites": [["Pt", "2d", "1/3", "2/3", 0.2072], ["B", "2d", "1/3", "2/3", 0.5874]], "relaxed_in": "r²SCAN", "starting_structure": "a calculated one from the Open Quantum Materials Database"}, "ground_state": {"method": "r²SCAN", "program": "dft", "energy_above_hull_meV_per_atom": 9, "magnetic_order": "none"}, "notes_on_the_results": {"notes": ["In μΩ cm, the resistivity is 1207 times the transport coupling, λ_tr, over the square of the plasma energy in eV, times 0.90 for how fully 300 K excites the phonons, and times 0.99 for the rest: the current favours the states that scatter least, and the bands change within kT of the Fermi level. The rise with temperature and the value at 77 K are by Ziman's formula, which at 77 K lay 10 to 80% above the full Boltzmann equation in our tests.", "The mean free path isn't scaled to the converged plasma energy, and its convergence with the mesh for the Fermi surface wasn't checked. With an eighth of the points on the mesh for the Fermi surface, the resistivity comes out 2% higher, and changes by up to 4% along single directions, and the wire's differs by 1%. The full mesh's density of states is within 3% of the converged one. The phonons' own mesh wasn't refined. At q = (0, 0, 0.5) and q = (0.5, 0, 0.5) in the reciprocal axes of the cell that is given, where a distortion would double the primitive cell, the phonons are merely interpolated, so an instability there could be missed."]}, "run_times": {"this_property": ["r²SCAN single point (4 atoms, 243 k-points): 4 s on 4 vCPUs (Intel Xeon).", "r²SCAN relaxation (4 atoms, 972 k-points, 4 steps): 7 s on 4 vCPUs (Intel Xeon).", "r²SCAN relaxation (4 atoms, 5,292 k-points, 2 steps): 4 s on 16 vCPUs (AMD EPYC).", "r²SCAN DFPT electron–phonon coupling with its ground state, Boltzmann resistivity and Eliashberg equations (4 atoms, 972 k-points, 36-point q-mesh, 18,432-point fine k- and q-mesh): 37 min on 60 vCPUs (Intel Xeon).", "Together these used 37 vCPU-hours."]}}